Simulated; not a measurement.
{"formula": "PdCrTeO6", "space_group": "P4_2nm", "property": "surface energy and work function", "of": {"face": "(0 0 1)", "terminations": ["half a plane of TeO2, with 2 O at 1.39 Å beneath it as cut", "half a plane of TeO2, with PdO2 at 1.54 Å beneath it as cut"]}, "method": {"name": "r²SCAN on a slab", "program": "dft", "known_error": "In our r²SCAN tests on four faces of Fe and Ni, work functions were 0.25 to 1.0 eV too low, and Fe's mean surface energy matched measurement; other magnets' are untested."}, "notes": ["The slab was started in the crystal's magnetic order, and no other was tried at the face.", "The surface stress is rough: in our test on one face of a metal, it went from 0.8 to 1.9 N/m with the mesh and the thickness.", "The moments are sizes, for each element's outermost atoms, however deep those lie. Each is within a sphere whose radius is about 0.4 of its atom's shortest bond, so a change in that bond at the face changes the value by that alone.", "The cut leaves half of one plane on each side, and a face that ends in a whole plane can have very different values.", "The cut breaks 9.4 Te–O (1.91 to 1.95 Å), 4.7 Cr–O (1.97 Å) and 4.7 Pd–O (2.03 Å) bonds per nm², for the two new faces together.", "The slab's two sides differ, so its energy and stress are their means, and any pair of numbers is in the order of the terminations.", "The slab is bare and stoichiometric. A learned potential (PET-OMat) chose its cut and starting positions, from which r²SCAN relaxed it, with its middle held. A reconstruction may have been missed, and no other thickness was tried.", "The values leave out spin–orbit coupling.", "The remaining notes are on the crystal's structure and ground state.", "Without a U, r²SCAN can turn an insulating oxide or halide with moments into a metal.", "r²SCAN can give a metal moments that are too large, or that the real one lacks, and can choose the wrong order."], "caution": "The crystal's structure or ground state is in some doubt; see the notes after the results.", "values": {"mean_surface_energy_J_per_m2": 1.21, "work_function_eV": [5.32, 6.09], "mean_tensile_surface_stress_averaged_over_directions_N_per_m": 2.2, "outer_atoms_move_out_from_slab_middle_A": [{"O": -0.21, "Te": -0.08}, {"O": -0.09, "Te": -0.06}], "moment_within_spheres_of_topmost_atoms_μB": [{"Cr": 1.36, "Pd": {"least": 0.43, "greatest": 0.74}}, {"Cr": {"least": 1.35, "greatest": 2.21}, "Pd": 0.48}], "their_moment_within_spheres_in_the_crystal_μB": [{"Cr": 2.36, "Pd": 0.81}, {"Cr": 2.36, "Pd": 0.13}]}, "structure": {"cell": {"a": 4.61, "c": 9.259}, "sites": [["Pd", "2a", 0, 0, 0], ["Cr", "2a", 0, 0, 0.3319], ["Te", "2a", 0, 0, 0.6664], ["O", "4c", 0.1857, 0.1857, 0.5019], ["O", "4c", 0.1974, 0.1974, 0.8232], ["O", "4c", 0.2018, 0.2018, 0.1731]], "relaxed_in": "r²SCAN", "starting_structure": "a calculated one from the Alexandria database", "slab": {"atoms": 72, "thickness_A": 18.5, "surface_cell": {"a": 4.61, "b": 9.22, "gamma": 90.4}}}, "ground_state": {"method": "r²SCAN", "program": "dft", "energy_above_hull_meV_per_atom": 41, "magnetic_order": "ferrimagnetic", "kind_of_order_is_decided_in_this_method": false}, "notes_on_the_results": {"notes": ["Another cut of this face gives 1.51 J/m², as the mean of its two sides.", "The remaining notes are on the crystal's structure and ground state.", "The magnetic order is undecided, since the lowest states are too close to rank with confidence.", "In its magnetic order, a distortion strains the crystal by up to 0.3% and shifts atoms by up to 0.05 Å, which is averaged out in the structure that is given."]}, "run_times": {"this_property": ["The learned potential PET-OMat, first guess at the structure, which DFT may not use (18 atoms): 11 s on 4 vCPUs (AMD EPYC).", "The learned potential PET-OMat, screening and relaxations of candidate slabs, 4 runs: from 55 s (at most 96 atoms, 1 face) to 5.4 min (at most 96 atoms, 11 faces) on 16 vCPUs (AMD EPYC), summing to 11 min.", "r²SCAN relaxation in a fixed cell, 4 runs (spin-polarised, cell with vacuum): from 4.0 min (36 atoms, 64 k-points, 6 steps) to 12 min (72 atoms, 32 k-points, 8 steps) on 16 vCPUs (Intel Xeon), summing to 31 min.", "r²SCAN single point, 8 runs (spin-polarised): from 2.4 min (18 atoms, 1,008 k-points) to 14 min (72 atoms, 72 k-points, cell with vacuum) on 16 vCPUs (Intel Xeon), summing to 53 min.", "Together these used 25 vCPU-hours.", "These runs were for 4 cuts of its faces together."]}}